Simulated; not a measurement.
{"formula": "V3MoCr2", "space_group": "P4/mmm", "property": "plasma frequency and Fermi velocity", "method": {"name": "r²SCAN", "program": "The DFT code and BoltzTraP2 26.3.1", "known_error": "In our tests on 28 metals, its plasma frequencies missed the measured ones by 13% in the median and were mostly too high, most of all in the magnets Fe and FeSn, at 1.7 and 2.6 times the measured."}, "notes": ["BoltzTraP2 interpolated the bands from 816 irreducible k-points. The sums over the Fermi surface are at 300 K, without spin–orbit coupling. The plasma frequency is Drude's, unscreened. All electrons are taken to have one mean free path λ, which isn't calculated. Correlations that make electrons heavier are left out.", "These are the figures of the magnetic order that is given, and can change much with that order.", "The remaining notes are on the crystal's structure and ground state.", "r²SCAN puts the magnetic metals Cr, Fe and Co too low in energy beside many of their compounds, so one that has been made can seem unstable, most of all where that element is among its competing phases.", "r²SCAN can give a metal moments that are too large, or that the real one lacks, and can choose the wrong order."], "structure": {"cell": {"a": 2.984, "c": 8.957}, "sites": [["V", "1a", 0, 0, 0], ["V", "2g", 0, 0, 0.3261], ["Mo", "1d", 0.5, 0.5, 0.5], ["Cr", "2h", 0.5, 0.5, 0.1633]], "relaxed_in": "r²SCAN", "starting_structure": "a calculated one from the Alexandria database"}, "values": {"plasma_frequency_eV": 5.15, "rms_fermi_velocity_1e5_m_per_s": 3.99, "resistivity_times_mean_free_path_1e-16_ohm_m2": 8.02, "lowest_plasma_frequency_eV": 3.06, "highest_plasma_frequency_eV": 5.92, "resistivity_times_mean_free_path_along_best_axis_1e-16_ohm_m2": 6.1, "resistivity_times_mean_free_path_along_worst_axis_1e-16_ohm_m2": 21.8}, "ground_state": {"method": "r²SCAN", "program": "dft", "energy_above_hull_meV_per_atom": 44, "magnetic_order": "antiferromagnetic"}, "notes_on_the_results": {"notes": ["The plasma frequency is 5.92 eV in the ab plane and 3.06 along c, with a root mean square of 5.15. On their own k-mesh, these sums have 0.85 states per eV and atom at the Fermi level.", "The resistivity times λ is 6.10 × 10⁻¹⁶ Ω m² in the ab plane and 21.8 along c, with a harmonic mean of 8.02."]}, "run_times": {"this_property": ["r²SCAN single point with band energies, 8 runs (12 atoms, 576 k-points, spin-polarised): from 20 s (bands at 63 k-points) to 51 s (bands at 320 k-points) on 16 vCPUs, summing to 4.8 min.", "BoltzTraP2, band interpolation and Boltzmann transport, 4 runs (12 atoms, 26 bands): from 7 s (63 irreducible k-points) to 14 s (816 irreducible k-points) on 4 vCPUs (AMD EPYC), summing to 37 s.", "Together these used 79 vCPU-minutes."]}}